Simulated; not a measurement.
{"formula": "MgMnAu2O6", "space_group": "C2/c", "property": "effective masses", "method": {"name": "r²SCAN+U without spin–orbit coupling or phonons, as the bare bands' conductivity masses, averaged over each edge's carriers at 300 K", "program": "The DFT code and BoltzTraP2 26.3.1"}, "notes": ["A carrier's mass is the harmonic mean over directions.", "The distance to the next band is the least at one k-point, among the states within 0.1 eV of the edge.", "The masses are averaged over magnetic domains.", "Spin–orbit coupling on its heavy atoms can change the masses markedly.", "The moments are held in their order, which a real crystal may have lost at 300 K. Another order, even of nearly the same energy, can halve or double a heavy mass.", "Values are capped at 50 mₑ. A heavier mass is only rough, and the interpolation's noise can make it far too light.", "These masses can depend strongly on the U, and with the same U two codes differed by a quarter in one of our tests. Real carriers in such a crystal may hop as small polarons, which are left out.", "The remaining notes are on the crystal's structure and ground state.", "In our tests on oxides, the gap in r²SCAN with a U missed measured ones by 0.5 eV on average, and was about as often too wide as too narrow.", "r²SCAN+U can choose the wrong magnetic order, or give one to a crystal that really has none."], "caution": "Some of these results are doubtful; see the notes after them.", "values": {"electron_mass_mₑ": 3.5, "electron_masses_by_direction_mₑ": {"at 2° from [101]": 2.0, "at 23° from c": 3.8, "along b": 11}, "electron_density_of_states_mass_mₑ": 5.9, "effective_density_of_conduction_states_at_300_K_per_cm3": 3.6e+20, "distance_to_the_next_conduction_band_of_its_spin_eV": 0.01, "hole_mass_mₑ": 25, "hole_masses_by_direction_mₑ": {"at 10° from a": 17, "along b": 20, "at 10° from the normal to the ab plane": "over 50"}, "hole_density_of_states_mass_mₑ": 16, "effective_density_of_valence_states_at_300_K_per_cm3": 1.6e+21, "distance_to_the_next_valence_band_of_its_spin_eV": 0.0}, "structure": {"cell": {"a": 10.067, "b": 9.324, "c": 5.038, "beta": 97.16}, "sites": [["Mg", "4e", 0, 0.0781, 0.25], ["Mn", "4e", 0, 0.7344, 0.25], ["Au", "8f", 0.2338, 0.3436, 0.2454], ["O", "8f", 0.1022, 0.3986, 0.9401], ["O", "8f", 0.1052, 0.0966, 0.9257], ["O", "8f", 0.1147, 0.2289, 0.4701]], "relaxed_in": "r²SCAN+U (U = 1.7 eV on Mn)", "starting_structure": "a calculated one from the Alexandria database"}, "ground_state": {"method": "r²SCAN+U", "program": "dft", "energy_above_hull_meV_per_atom": 166, "magnetic_order": "antiferromagnetic"}, "notes_on_the_results": {"notes": ["Holes: 17.4 mₑ at 10° from a, 20.5 along b and 68 at 10° from the normal to the ab plane, with a harmonic mean of 24.7. Their density-of-states mass, with all bands and valleys, is 16.3 mₑ. At the edge's own wavevector, the next band of its spin lies 0.10 eV lower. Among the states within 0.1 eV of the edge, that vertical distance falls to zero.", "The gap of these bands, 1.16 eV, is well under HSE06's, 2.37, but HSE06 can overstate the gaps of such compounds, so either may be the nearer.", "The magnetic cell is twice as large as the crystal's primitive cell. That folds the bands, so the next band can be the same one, brought from another wavevector."], "on_the_method": {"known_error": "We have no test on magnets or on bands as narrow as its electrons' and holes', whose masses depend strongly on the functional and the U, and whose real carriers often hop as small polarons."}}, "run_times": {"this_property": ["r²SCAN+U single point with band energies, 8 runs (40 atoms, 90 k-points, spin-polarised): from 50 s (bands at 2 k-points) to 3.9 min (bands at 271 k-points) on 16 vCPUs (AMD EPYC), summing to 22 min.", "BoltzTraP2, band interpolation and Boltzmann transport (40 atoms, 22 bands, 579 irreducible k-points): 10 s on 4 vCPUs (AMD EPYC).", "Together these used 5.8 vCPU-hours."]}}